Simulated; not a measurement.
{"formula": "NiRuAs4", "space_group": "P2/m", "property": "Bader charges", "method": {"name": "r²SCAN, with Bader's analysis of the density", "program": "our DFT code", "known_error": "In our tests on over 100 crystals, our DFT code's and VASP's mean charges of an element differed by 0.01 e in the median, and by about 0.3 e at most, in perchlorates, where our DFT code's match a calculation with all the electrons."}, "notes": ["A Bader charge is not an oxidation state: in a salt it's usually smaller, and in an alloy it also counts how the atoms share the space.", "Our own script averages the atoms' charges, and gives any maximum of the density on a bond between two like atoms of a non-metal or metalloid to those atoms.", "Electrons between the atoms, as in an electride, count as an atom's unless the density has a maximum there."], "caution": "The crystal's structure or ground state is in some doubt; see the notes after the results.", "structure": {"cell": {"a": 5.196, "b": 3.189, "c": 6.025, "beta": 90.07}, "sites": [["Ni", "1a", 0, 0, 0], ["Ru", "1h", 0.5, 0.5, 0.5], ["As", "2m", 0.1751, 0, 0.6364], ["As", "2n", 0.3117, 0.5, 0.1277]], "relaxed_in": "r²SCAN", "starting_structure": "a calculated one, made by putting other elements into a structure from the Materials Project or the Crystallography Open Database and relaxing it with the learned potential PET-OMat"}, "values": {"mean_charges_e": {"Ni": 0.13, "Ru": 0.04, "As": -0.04}, "mean_basin_volumes_Å3": {"Ni": 11.4, "Ru": 15.8, "As": 18.2}}, "ground_state": {"method": "r²SCAN", "program": "our DFT code", "energy_above_hull_meV_per_atom": 42, "magnetic_order": "ferromagnetic", "kind_of_order_is_decided_in_this_method": false}, "notes_on_the_results": {"notes": ["The remaining notes are on the crystal's structure and ground state.", "The magnetic order is undecided, since the lowest states are too close to rank with confidence. DFT often gives a metal weak moments that the real one lacks, so this one's may not be real.", "The ground state leaves out spin–orbit coupling, which is strong on Ru, and can change or remove the moments, and with them the order and any gap."]}, "run_times": {"this_property": ["Our DFT code, r²SCAN single point with Bader charges (6 atoms, 864 k-points, spin-polarised): 52 s on 16 vCPUs (AMD EPYC)."]}}